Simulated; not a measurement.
{"formula": "In5AtBr4", "space_group": "C2/m", "property": "electric field gradients and quadrupole couplings", "method": {"name": "r²SCAN+rVV10", "program": "dft", "known_error": "In our tests on 74 crystals, 83 quadrupole couplings of various elements lay typically 10% from the measured ones, and within 25% four times in five, though small ones can be far off."}, "notes": ["The gradients are for atoms at rest. Vzz is the tensor's principal value of largest size. A coupling is the size of eQVzz/h, for the isotope's tabulated quadrupole moment Q (Stone, IAEA, INDC(NDS)-0833, 2021). A site's number counts its element's sites in the structure's order.", "Spin–orbit coupling is left out, which can move the gradients at and beside In and At. In our tests it moved some heavy elements' by next to nothing, and Bi's in Bi₂Se₃ by over half.", "We haven't compared a gradient at At with measurement, so the known error doesn't cover it.", "The remaining notes are on the crystal's structure and ground state.", "Nearly all the compounds of At from which the hull is built are copies of like elements' compounds, so a missing competing phase is likelier than usual.", "Spin–orbit coupling, left out unless a result names it, is strong in At. In our r²SCAN tests it raised four astatides' formation energies by 0.2 eV per At atom, lowered KAtF₄'s by as much, and narrowed the astatides' gaps by up to 0.9 eV.", "With spin–orbit coupling a gap in r²SCAN+rVV10 is usually too narrow, so it needn't be nearer the real one than the gap without."], "caution": "Some of these results are doubtful; see the notes after them.", "structure": {"cell": {"a": 14.386, "b": 4.515, "c": 11.563, "beta": 115.86}, "sites": [["In", "2a", 0, 0, 0], ["In", "4i", 0.2067, 0, 0.8685], ["In", "4i", 0.3538, 0, 0.5683], ["At", "2c", 0, 0, 0.5], ["Br", "4i", 0.2206, 0, 0.2506], ["Br", "4i", 0.465, 0, 0.1754]], "relaxed_in": "r²SCAN+rVV10", "starting_structure": "a guess, made by putting other elements into another crystal's structure, with its cell estimated from like compounds, by learned potentials and a fit to DFT's volumes"}, "values": {"sites": {"In1": {"Vzz_1e21_V_per_m2": -2.09, "asymmetry": 0.77, "isotope": "115In", "quadrupole_coupling_size_MHz": 39.1, "highest_NQR_line_MHz": 6.19}, "In2": {"Vzz_1e21_V_per_m2": 4.66, "asymmetry": 0.46, "isotope": "115In", "quadrupole_coupling_size_MHz": 87.0, "highest_NQR_line_MHz": 14.3}, "In3": {"Vzz_1e21_V_per_m2": -4.35, "asymmetry": 0.02, "isotope": "115In", "quadrupole_coupling_size_MHz": 81.3, "highest_NQR_line_MHz": 13.5}, "At": {"Vzz_1e21_V_per_m2": -42.9, "asymmetry": 0.65}, "Br1": {"Vzz_1e21_V_per_m2": -6.11, "asymmetry": 0.49, "Vzz_axis": "at 76° to its shortest bond (to In)", "isotope": "79Br", "quadrupole_coupling_size_MHz": 45.6, "highest_NQR_line_MHz": 23.7}, "Br2": {"Vzz_1e21_V_per_m2": -5.21, "asymmetry": 0.97, "isotope": "79Br", "quadrupole_coupling_size_MHz": 38.9, "highest_NQR_line_MHz": 22.3}}}, "ground_state": {"method": "r²SCAN+rVV10", "program": "dft", "energy_above_hull_meV_per_atom": 60, "magnetic_order": "none"}, "notes_on_the_results": {"notes": ["By Löwdin's projections, Br1's p orbital along the axis of Vzz holds 1.82 electrons, and the two across it 1.75 each on average; Br2's p orbital along the axis of Vzz holds 1.81 electrons, and the two across it 1.75 each on average. These counts move charge from anions to cations, so they compare only between sites with like neighbours, and to about 0.03 electron. In our tests an imbalance of under 0.2 electron followed the gradient poorly.", "Where the asymmetry is near 1, Vzz's sign and axis say little.", "The remaining notes are on the crystal's structure and ground state.", "At its size, the gap in r²SCAN+rVV10 is typically 20 to 40% too narrow, by our tests, and can be under half the real one."]}, "run_times": {"this_property": ["r²SCAN+rVV10 single point with electric field gradients (10 atoms, 120 k-points): 20 s on 16 vCPUs (Intel Xeon).", "r²SCAN+rVV10 single point (10 atoms, 120 k-points): 18 s on 16 vCPUs (Intel Xeon).", "Together these used 10 vCPU-minutes."]}}